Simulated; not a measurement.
{"title": "AlCH₃(g) → AlCH₃*, on GaN(000-1)-2×2 with Ga adatoms", "sort": "adsorption of a growth species", "process": "epitaxy on GaN from the vapour, or its doping, pretreatment or contamination", "equation": "AlCH₃(g) → AlCH₃*", "surface": "GaN(000-1)-2×2 with Ga adatoms: the face that ends in N, with one adatom over a hollow and one rest atom in each 2×2 unit. It is clean. In the equation, * marks a group on the surface.", "molecules": ["monomethylaluminium"], "series": [{"series": "adsorption of a growth species, as the reaction changes (crystal: GaN; face: (000-1)-2×2 with metal adatoms; cover: none)", "what_changes": "the reaction", "here": "AlCH₃(g) → AlCH₃*"}, {"series": "adsorption of a growth species, as the face changes (reaction: AlCH₃(g) → AlCH₃*; crystal: GaN; cover: none)", "what_changes": "the face", "here": "(000-1)-2×2 with metal adatoms"}, {"series": "adsorption of a growth species, as the crystal changes (reaction: AlCH₃(g) → AlCH₃*; face: (000-1)-2×2 with metal adatoms; cover: none)", "what_changes": "the crystal", "here": "GaN"}], "method": {"slab": "The slab has 8 atomic layers, and was built at the bulk's r²SCAN+rVV10 lattice constants. Its lowest two layers are held, as is the underside's ending of H on three dangling bonds in four and NH₃ on the fourth. The top's reconstruction and cover were chosen, and weren't tested against others. For this record DFT relaxed all but the 45 held atoms of the slab's 120 (Ga₅₁N₅₁H₁₈), in a periodic cell of 11.01 by 11.01 Å at 120° (1.05 nm²) that is 27.5 Å high.", "dft": "Plane-wave PAW DFT in our DFT code, with a cutoff of 510 eV (around which the plane waves fade out), a 2×2 mesh of k-points shifted from Γ by 0.5 and 0.5 of a step, Gaussian smearing of 0.02 eV and a dipole correction. Each gas is one molecule in a box, at the same cutoff. Structures were converged on r²SCAN+rVV10's own forces, to 0.03 eV/Å unless a doubt says otherwise, by our optimiser, in which a learned potential only chooses the next point. Each energy is then a single point with a search for lower electronic states, magnetic ones included. The values in HSE06-D3(BJ), rev-vdW-DF2, RPBE and ωB97M-V are such single points on r²SCAN+rVV10's structures, and not those methods' own minima or saddles. RPBE has no dispersion term, so can put a state that dispersion binds, as it does a large adsorbed molecule, far too high.", "search": "Where a state's sites or forms were searched, that was done with the potential PET-MAD (PET-MAD-S 1.6, learned from r²SCAN without spin), with D3(BJ) added. DFT relaxed the lowest few, and its lowest is given, passing over any that were seen to have split or swapped atoms. A lower form may exist. The potential also began with the molecule inside the surface's bonds, and from the forms that like molecules took on like faces."}, "known_errors": ["This sort of step hasn't been checked against measurements. Where 17 of our saddles' energies from the gas were set against experiments, mostly for small molecules on silicon and metals, r²SCAN+rVV10 was off by 0.38 eV on average (70% of their mean size), and too low in 16. On the same structures the error was 0.30 eV (55%) in rev-vdW-DF2, 0.28 eV (51%) in RPBE.", "On our structures, mostly of non-metals, VASP's single points repeated 133 of r²SCAN+rVV10's barriers to 0.008 eV on average (1% of their mean size), and 159 reaction energies to 0.012 eV (1%). A finer k-mesh moved such values by under 0.01 eV on average (under 1%), and by 0.17 eV at most.", "Energies are electronic ones, extrapolated to no smearing, with no zero-point, thermal or entropy terms and no spin–orbit coupling. They hold for this slab and coverage, and the slab's size wasn't varied for this case."], "doubts": ["Some of these results are doubtful; see the notes after them."], "values": [{"quantity": "adsorption energy", "definition": "The energy with the molecule in the lowest place that was found, less that of the surface and the molecule apart, so it's negative where it binds. No path from the gas was calculated. Forms in which its metal takes a lattice atom's site, or its ligand passes to the surface, can lie lower, and were passed over.", "eV": {"r²SCAN+rVV10": -5.32, "HSE06-D3(BJ)": -5.5, "rev-vdW-DF2": -5.01, "RPBE": -4.52}, "agreement": "The slab's 3 methods with dispersion agree on the sign, and span 0.49 eV, or 9% of r²SCAN+rVV10's value. RPBE, without dispersion, has the same sign as r²SCAN+rVV10."}], "states": {"about": "All of these are r²SCAN+rVV10's, unless a key names another method. An atom's number is its place in the cell, and a bonded neighbour is any atom within about 1.3 times the sum of the covalent radii, which at a saddle can be a mere contact. A slab's gap and edges are those of the whole thin slab at its k-points, surface states and underside included, so they aren't the material's own. Those points omit Γ, so they can overstate even the slab's gap, and serve only to compare states. Where a molecule has no bound empty level, its LUMO is a state of its box. The dipole is the whole cell's, and is positive where its positive end is on top.", "each": [{"state": "the surface", "formula": "Ga₅₁N₅₁H₁₈", "forms_relaxed_by_dft": 1, "gap_eV": {"r²SCAN+rVV10": 1.22, "HSE06-D3(BJ)": 1.91}, "band_edges_from_the_vacuum_eV": {"r²SCAN+rVV10": {"highest_filled": -5.01, "lowest_empty": -3.79}, "HSE06-D3(BJ)": {"highest_filled": -5.22, "lowest_empty": -3.31}}, "dipole_e_Å": -0.21}, {"state": "AlCH₃ in the gas", "formula": "AlCH₃", "bonded_neighbours_Å": {"Al1": "C2 1.98", "C2": "H4 1.10, H3 1.10, H5 1.10, Al1 1.98"}, "bader_charges_e": {"Al1": 0.81, "C2": -0.78}, "homo_lumo_gap_eV": {"r²SCAN+rVV10": 2.89, "HSE06-D3(BJ)": 3.46}}, {"state": "AlCH₃ on the surface", "formula": "AlGa₅₁CH₂₁N₅₁", "forms_relaxed_by_dft": 3, "bonded_neighbours_Å": {"Al121": "N7 1.93, N6 1.93, N9 2.06, C122 1.94", "C122": "H124 1.09, H123 1.09, H125 1.10, Al121 1.94"}, "bader_charges_e": {"Al121": 2.45, "C122": -0.76}, "gap_eV": {"r²SCAN+rVV10": 0.63, "HSE06-D3(BJ)": 1.17}, "band_edges_from_the_vacuum_eV": {"r²SCAN+rVV10": {"highest_filled": -4.95, "lowest_empty": -4.33}, "HSE06-D3(BJ)": {"highest_filled": -5.11, "lowest_empty": -3.94}}, "dipole_e_Å": -0.54, "positions_Å": "N6 -3.58 3.35 16.78; N7 -1.06 4.73 16.67; N9 -3.48 6.33 16.87; Al121 -2.63 4.69 17.79; C122 -2.56 4.86 19.72; H123 -3.55 4.96 20.16; H124 -2.09 3.98 20.18; H125 -1.97 5.73 20.04"}]}, "notes_on_the_results": {"doubts": ["With the molecule on it, the slab's own N6–Ga118 parted, so the adsorption energy includes that opening."]}, "run_times": ["relaxations with the learned potential PET-MAD and D3(BJ), 4 runs (125 atoms): 124 to 410 s each on 8 vCPUs (AMD EPYC, Intel Xeon).", "r²SCAN+rVV10 relaxation in our DFT code, with the learned potential PET-MAD choosing the steps, 4 runs (120 to 125 atoms): 115 to 660 s each on 16 vCPUs (AMD EPYC, Intel Xeon).", "r²SCAN+rVV10 single point in our DFT code, with a search for lower electronic states, 4 runs (120 to 125 atoms): 99 to 542 s each on 16 vCPUs (AMD EPYC, Intel Xeon).", "rev-vdW-DF2 single point in our DFT code, with a search for lower electronic states, 2 runs (120 to 125 atoms): 103 to 267 s each on 16 vCPUs (AMD EPYC).", "RPBE single point in our DFT code, with a search for lower electronic states, 2 runs (120 to 125 atoms): 103 to 157 s each on 16 vCPUs (AMD EPYC).", "HSE06-D3(BJ) single point in our DFT code, with a search for lower electronic states (120 atoms): 976 s on 16 vCPUs (AMD EPYC).", "ωB97M-V single point in our DFT code, with a search for lower electronic states (120 atoms): 1,867 s on 16 vCPUs (AMD EPYC).", "r²SCAN+rVV10 relaxation of a molecule in our DFT code, with the learned potential PET-MAD choosing the steps (5 atoms): 15 s on 8 vCPUs (AMD EPYC).", "r²SCAN+rVV10 single point of a molecule in our DFT code, with a search for lower electronic states (5 atoms): 24 s on 8 vCPUs (AMD EPYC).", "rev-vdW-DF2 single point of a molecule in our DFT code, with a search for lower electronic states (5 atoms): 20 s on 8 vCPUs (Intel Xeon).", "RPBE single point of a molecule in our DFT code, with a search for lower electronic states (5 atoms): 14 s on 8 vCPUs (Intel Xeon).", "HSE06-D3(BJ) single point of a molecule in our DFT code, with a search for lower electronic states (5 atoms): 15 s on 8 vCPUs (Intel Xeon).", "ωB97M-V single point of a molecule in our DFT code, with a search for lower electronic states (5 atoms): 54 s on 8 vCPUs (Intel Xeon).", "HSE06-D3(BJ) single point in our DFT code, with a search for lower electronic states (125 atoms): 41 s on one H100."]}